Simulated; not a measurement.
{"formula": "Na2Ti3O7", "space_group": "P2_1/m", "property": "the band gap in the modified Becke–Johnson potential, a semilocal stand-in for a hybrid", "method": {"name": "the mBJ potential, starting from the crystal as relaxed in r²SCAN", "program": "VASP 6.6.1", "run_in": "mBJ", "in_general": "Tran and Blaha's potential (2009) is made for gaps. It is self-consistent on the ground state's structure and magnetic order, without spin–orbit coupling. In our tests against measured gaps, it erred by 0.2 eV without bias for 29 common s–p semiconductors, where r²SCAN was 0.55 too low. mBJ averaged 0.7 too low for wide-gap insulators, 0.4 for empty d shells and 1.3 for copper(I). Open d shells can be far off. VASP gives the potential and its levels, and our own scripts find the band edges.", "caveats": ["The authors of mBJ fitted its two parameters to the measured band gaps of 23 solids, and this crystal may have been among them."]}, "structure": {"cell": {"a": 8.551, "b": 3.784, "c": 9.137, "beta": 101.72}, "sites": [["Na", "2e", -0.0015, 0.25, 0.1585], ["Na", "2e", 0.1811, 0.25, 0.5854], ["Ti", "2e", 0.5313, 0.25, 0.2802], ["Ti", "2e", 0.6473, 0.25, 0.985], ["Ti", "2e", 0.7496, 0.25, 0.6763], ["O", "2e", 0.3034, 0.25, 0.3171], ["O", "2e", 0.415, 0.25, 0.0436], ["O", "2e", 0.5153, 0.25, 0.7535], ["O", "2e", 0.6497, 0.25, 0.4626], ["O", "2e", 0.7189, 0.25, 0.1876], ["O", "2e", 0.8255, 0.25, 0.9087], ["O", "2e", 0.9445, 0.25, 0.6532]], "relaxed_in": "r²SCAN", "starting_structure": "a measured one from the Crystallography Open Database"}, "values": {"band_gap_in_mBJ_in_eV": 4.02, "excess_of_the_least_direct_gap_over_the_band_gap_in_mBJ_in_eV": 0.04}, "notes_on_the_results": {"notes": ["Band gap in mBJ, by VASP, on the structure that r²SCAN gave: 4.02 eV, indirect, from a point near k = (0.47, 0.42, −0.3) to the zone-boundary point k = (0, 0, 0.5). The least direct gap is 4.06 eV, at Γ. Here k is in the reciprocal axes of the conventional cell.", "The potential's strength c, which follows from the cell's mean of |∇ρ|/ρ, is 1.47. Becke and Johnson's own potential has c = 1.", "Band gap in r²SCAN itself, by our DFT code in the ground state: 3.57 eV, indirect, from Γ to the zone-boundary point k = (0, 0, 0.5)."]}, "run_times": {"this_calculation": ["VASP, mBJ ground state and band-edge search (24 atoms, 36 k-points): 14 min on 16 vCPUs (Intel Xeon)."]}}